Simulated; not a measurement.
{"formula": "Mg2B2O5", "space_group": "P-1", "property": "Seebeck coefficient against doping and temperature", "of": {"carriers": "holes"}, "method": {"name": "Boltzmann equation at a constant relaxation time, on r²SCAN's bands with spin–orbit coupling", "program": "The DFT code and BoltzTraP2 26.3.1", "known_error": "In our only tests with gaps over 1 eV in r²SCAN, on three oxides and TiCoSb, whose gaps reach 2.2 eV, it fell short of all 14 measured coefficients, typically by a third. Our checks add no k-points between the lines that a note describes, so a value can occasionally be off by several times what they show, above all where many bands cross near an edge, as in a supercell."}, "notes": ["Each mass is that of one parabolic band with as many holes and the same conductivity or Seebeck coefficient.", "The values without an axis are for grains of all orientations side by side. In so low a symmetry the axes are the conductivity's principal ones, which are found anew at each doping and temperature.", "While one sign of carrier conducts, the coefficient depends on how the relaxation time changes with energy, and not on its length. The second set of values has scattering in proportion to the density of states, which in doped crystals missed measurements by more, nearly always falling short, and sometimes had the wrong sign.", "Doping only moves the Fermi level in the static crystal's bands, which is crude at 10²¹ per cm³. Phonon drag and polarons are left out, and whether the crystal can be so doped or so heated isn't calculated.", "The remaining notes are on the crystal's structure and ground state.", "The gap in r²SCAN is typically 20 to 30% too narrow, by our tests."], "caution": "Some of these results are doubtful; see the notes after them.", "structure": {"cell": {"a": 3.111, "b": 6.162, "c": 9.202, "alpha": 104.43, "beta": 90.26, "gamma": 92.08}, "sites": [["Mg", "2i", 0.2313, 0.2098, 0.3543], ["Mg", "2i", 0.2657, 0.6271, 0.8973], ["B", "2i", 0.1644, 0.1205, 0.8308], ["B", "2i", 0.1995, 0.6817, 0.3569], ["O", "2i", 0.0632, 0.8618, 0.3001], ["O", "2i", 0.2357, 0.3042, 0.9466], ["O", "2i", 0.2416, 0.4775, 0.2583], ["O", "2i", 0.2708, 0.7249, 0.5053], ["O", "2i", 0.2771, 0.9069, 0.8197]], "relaxed_in": "r²SCAN", "starting_structure": "a measured one from the Crystallography Open Database"}, "values": {"net_doping_per_cm3": [1e+18, 1e+19, 1e+20, 1e+21], "seebeck_coefficient_microvolt_per_K": {"300 K": [742, 544, 346, 153], "600 K": [795, 596, 398, 198], "900 K": [826, 627, 429, 230]}, "seebeck_coefficient_with_scattering_by_density_of_states_microvolt_per_K": {"300 K": [700, 501, 304, 112], "600 K": [778, 579, 381, 187], "900 K": [824, 625, 427, 232]}, "seebeck_coefficient_by_axis_microvolt_per_K": {"best conducting": {"300 K": [741, 543, 345, 153], "600 K": [801, 602, 404, 207], "900 K": [838, 640, 442, 244]}, "second": {"300 K": [742, 544, 346, 151], "600 K": [784, 586, 387, 184], "900 K": [802, 604, 405, 202]}, "third": {"300 K": [770, 572, 375, 191], "600 K": [831, 632, 434, 235], "900 K": [867, 669, 470, 272]}}, "conductivity_over_relaxation_time_1e18_per_ohm_m_s": {"300 K": [0.0055, 0.055, 0.54, 4.7], "600 K": [0.0033, 0.033, 0.33, 3.0], "900 K": [0.0024, 0.024, 0.24, 2.2]}, "conductivity_over_relaxation_time_by_axis_1e18_per_ohm_m_s": {"best conducting": {"300 K": [0.0088, 0.088, 0.87, 7.5], "600 K": [0.0053, 0.053, 0.53, 4.8], "900 K": [0.004, 0.04, 0.4, 3.7]}, "second": {"300 K": [0.0073, 0.073, 0.72, 6.2], "600 K": [0.0042, 0.042, 0.41, 3.7], "900 K": [0.0028, 0.028, 0.28, 2.5]}, "third": {"300 K": [0.00049, 0.0049, 0.049, 0.46], "600 K": [0.00039, 0.0039, 0.039, 0.37], "900 K": [0.00033, 0.0033, 0.033, 0.32]}}, "fermi_level_below_the_valence_band_top_eV": {"300 K": [-0.17, -0.11, -0.05, 0.02], "600 K": [-0.4, -0.28, -0.16, -0.03], "900 K": [-0.63, -0.46, -0.28, -0.09]}, "conductivity_mass_in_electron_masses": {"300 K": [5.1, 5.1, 5.2, 5.9], "600 K": [8.6, 8.6, 8.6, 9.5], "900 K": [12, 12, 12, 13]}, "seebeck_mass_in_electron_masses": {"300 K": [6.9, 6.9, 6.8, 6.3], "600 K": [5.2, 5.2, 5.1, 4.7], "900 K": [4.4, 4.4, 4.3, 4.1]}, "highest_power_factor_over_relaxation_time_1e10_W_per_m_K2_s": {"300 K": 12, "600 K": 12, "900 K": 12}, "doping_at_that_power_factor_per_cm3": {"300 K": 7e+20, "600 K": 1e+21, "900 K": 1e+21}, "seebeck_coefficient_at_that_power_factor_microvolt_per_K": {"300 K": 185, "600 K": 198, "900 K": 230}, "gap_of_these_bands_eV": 6.04}, "ground_state": {"method": "r²SCAN", "program": "dft", "energy_above_hull_meV_per_atom": 0, "magnetic_order": "none"}, "notes_on_the_results": {"notes": ["The holes are so heavy that they may hop rather than move in bands, which the calculation assumes.", "The bands have a gap of 6.04 eV, against a gap of 6.04 eV without spin–orbit coupling.", "Within 0.3 eV of their top, the valence bands have maxima at the zone-boundary point k = (0.5, 0, 0) (one valley) and at a point near k = (0.25, 0.17, −0.25) (2 valleys, 0.22 eV lower). Here k is in the reciprocal axes of the conventional cell. Valleys with a barrier of under 15 meV between them count as one. Where two bands cross, the interpolation can make the crossing look like a valley.", "The sums count the calculated bands' states within 1.2 eV of the band edges, with BoltzTraP2's limit on the Fermi function's argument (fd._FD_XMAX) set to 60. For the second set, our script finds the mean squared velocity at each energy in bins of 0.005 meV, on up to eight randomly shifted k-meshes.", "BoltzTraP2 interpolated the bands from 1,924 k-points that symmetry leaves distinct, and misses further points near the edges by about 1 meV. The crystal's lattice planes lie up to 8.9 Å apart, so each k-point near a band edge was put on a line of 16 across the zone, at right angles to those planes. As a check, the sums were repeated with lines of half as many, and with a Fourier series that is smoother from one line to the next, each time with other random shifts. That changes the given tables of Seebeck coefficients and conductivities by 1% or less, with a coefficient's size taken as at least 86 μV/K and at most 500.", "The highest power factor is sought among the dopings of 10¹⁷ to 10²¹ per cm³ that give the coefficient the carriers' own sign, and leave the Fermi level within 0.5 eV of the gap. At 600 and 900 K it is still rising at one of those limits."]}, "run_times": {"this_property": ["r²SCAN+SOC single point with band energies, 10 runs (18 atoms, 60 k-points): from 21 s (bands at 62 k-points) to 98 s (bands at 238 k-points) on 16 vCPUs, summing to 9.3 min.", "BoltzTraP2, band interpolation and Boltzmann transport, 3 runs (18 atoms, 11 bands): from 40 s (964 irreducible k-points) to 62 s (1,924 irreducible k-points) on 4 vCPUs (AMD EPYC), summing to 2.4 min.", "BoltzTraP2, band interpolation and search for valleys (18 atoms, 11 bands, 267 irreducible k-points): 4 s on 4 vCPUs (Intel Xeon).", "Together these used 2.7 vCPU-hours."]}}